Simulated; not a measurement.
{"formula": "Cs2Hg2NpSe5", "space_group": "P2/c", "property": "relaxed structure and formation energy", "method": {"name": "r²SCAN+rVV10", "program": "dft", "known_error": "On compounds of Pa to Cm in our tests, with or without rVV10, it missed over 50 measured formation enthalpies by 0.07 to 0.08 eV per atom and 147 volumes by 2.2% on average."}, "notes": ["A learned potential took the relaxation's first steps, and DFT finished it. No distortion of lower symmetry was looked for, except any that an order of spins or orbitals brings, so the crystal may be unstable against one.", "The values with spin–orbit coupling rest on a further run, with no atom moved and the spins started along c. All the others leave it out. With Pa to Cm we haven't tested the coupling's effect on the formation energy against measurement, and it can differ much between functionals and between programs.", "The hull is built from a list of measured and predicted phases of these elements, in the same method. Most of those were relaxed by a learned potential and then loosely by DFT, which in a few left the potential's cell as it was.", "In our tests the cohesive energies of Th to Cm missed by up to 1 eV per atom.", "A label such as Se1 counts that element's sites, in the structure's order.", "Our list of phases has no other structure of this formula, so none was compared.", "A partly filled 5f shell has several states in r²SCAN, and a calculation can end in one that is up to 0.1 eV per atom above the lowest, with another gap and another ranking of the magnetic orders.", "The moments on neptunium are the spins alone, without the orbital moment, which opposes the spin and is usually as large or larger. The real moments on neptunium, and their order, may be quite different, or they may vanish.", "Neptunium has no stable isotope, so this crystal is radioactive.", "r²SCAN+rVV10 can choose the wrong magnetic order, or give one to a crystal that really has none."], "caution": "Some of these results are doubtful; see the notes after them.", "values": {"formation_energy_eV_per_atom": -1.117, "energy_above_hull_meV_per_atom": 0, "cohesive_energy_eV_per_atom": 3.26, "band_gap_eV": 1.01, "gap_is_direct": true, "least_direct_gap_eV": 1.01, "density_g_per_cm3": 6.56, "volume_Å3_per_atom": 32.86, "magnetic_order": "antiferromagnetic", "kind_of_order_is_decided_in_this_method": false, "net_moment_μB_per_formula_unit": 0.0, "formation_energy_with_spin_orbit_eV_per_atom": -1.119, "band_gap_with_spin_orbit_eV": 0.91, "dimensions_of_bonding": 3, "is_polar": false, "nearest_neighbours_Å": {"Hg–Se": 2.52, "Np–Se": 2.85, "Cs–Se": 3.52}, "neighbours": {"Cs": "8 Se at 3.52 to 4.28 Å, 2 Hg at 3.95 and 4.04 Å and 2 Cs at 4.28 Å", "Hg": "4 Se (2 at 2.52 to 2.54 and 2 at 2.88 to 2.94 Å, the nearest two 153° apart) [HgSe₄, with angles of 89 to 153°]", "Np": "6 Se (2 at 2.85, 2 at 2.86 and 2 at 2.87 Å) [NpSe₆ octahedron, angles 83 to 97°]", "Se1": "2 Hg at 2.52 Å (118° apart) and 4 Cs (2 at 3.52 and 2 at 4.04 Å)", "Se2": "2 Np at 2.86 and 2.87 Å, 1 Hg at 2.88 Å and 3 Cs (2 at 3.64 and 1 at 4.14 Å)", "Se3": "2 Hg at 2.54 and 2.94 Å, 1 Np at 2.85 Å and 3 Cs (1 at 3.57, 1 at 3.62 and 1 at 4.28 Å)"}, "shortest_distances_of_other_pairs_Å": {"Hg–Np": 3.65}, "lowest_mixture_of_other_formulas": [{"formula": "Cs2Hg3Se4", "space_group": "Ibam", "share_of_atoms": 0.6, "formation_energy_eV_per_atom": -0.754, "structure_is_from": "the Materials Project"}, {"formula": "CsNp2Se5", "space_group": "Cmcm", "share_of_atoms": 0.267, "formation_energy_eV_per_atom": -1.565, "structure_is_by_analogy": true}, {"formula": "CsNpSe2", "space_group": "P6_3/mmc", "share_of_atoms": 0.133, "formation_energy_eV_per_atom": -1.803, "structure_is_from": "Alexandria"}], "energy_above_that_mixture_meV_per_atom": -7}, "structure": {"cell": {"a": 10.255, "b": 4.279, "c": 16.569, "beta": 115.33}, "sites": [["Cs", "4g", 0.2669, 0.1862, 0.0546], ["Hg", "4g", 0.3378, 0.1175, 0.8005], ["Np", "2e", 0, 0.2956, 0.25], ["Se", "2f", 0.5, 0.5779, 0.25], ["Se", "4g", 0.058, 0.2057, 0.655], ["Se", "4g", 0.2879, 0.3223, 0.3862]], "relaxed_in": "r²SCAN+rVV10", "before_relaxation": {"source": "a guess, made by putting other elements into another crystal's structure, and relaxing or resizing it with learned potentials", "space_group": "P2/c", "cell": {"a": 10.387, "b": 4.325, "c": 16.811, "beta": 114.6}, "sites": [["Cs", "4g", 0.2668, 0.1891, 0.0541], ["Hg", "4g", 0.3373, 0.1103, 0.8], ["Np", "2e", 0, 0.2877, 0.25], ["Se", "2f", 0.5, 0.5901, 0.25], ["Se", "4g", 0.0588, 0.2119, 0.6573], ["Se", "4g", 0.2815, 0.3221, 0.3832]]}}, "notes_on_the_results": {"notes": ["Through its 4 Se, Hg shares edges with 2 Np, and corners with 3 Hg (Hg–Se–Hg 103 to 118°). Through its 6 Se, Np shares edges with 4 Hg and 2 Np. That count leaves out Cs.", "The formation energy is relative to bcc Cs, solid Hg, α-Np and trigonal Se.", "The relaxed crystal is itself among the listed phases, one built by analogy with a form of Cs₂Hg₂USe₅.", "The magnetic order is undecided, since the lowest states are too close to rank with confidence.", "Its gap is called direct or indirect in the zone of the magnetic cell, which is twice as large as the crystal's primitive cell and folds its bands. r²SCAN puts the filled 5f levels of neptunium too high and the empty ones too low, so the real gap may be much wider than r²SCAN's."]}, "run_times": {"relaxation_and_ground_state": ["The learned potential PET-OMat, first guess at the structure, which DFT may not use (20 atoms): 11 s on 4 vCPUs (AMD EPYC).", "r²SCAN+rVV10 single point, 20 runs (spin-polarised): from 98 s (20 atoms, 16 k-points) to 36 min (80 atoms, 12 k-points, light settings) on 16 vCPUs (Intel Xeon), summing to 2.2 h.", "r²SCAN+rVV10 single point, 2 runs (spin-polarised): 33 min (40 atoms, 36 k-points) and 59 min (80 atoms, 18 k-points) on 32 vCPUs (Intel Xeon).", "r²SCAN+rVV10 relaxation, 3 runs (spin-polarised): from 10 min (20 atoms, 30 k-points, 7 steps) to 65 min (80 atoms, 4 k-points, 4 steps) on 16 vCPUs (Intel Xeon), summing to 89 min.", "r²SCAN+rVV10 single point with band energies, with its SCF unconverged, 2 runs (40 atoms, 36 k-points, spin-polarised): 33 min (bands at 58 k-points) and 34 min (bands at 15 k-points) on 16 vCPUs (Intel Xeon).", "r²SCAN+rVV10 single point with band energies, 3 runs (40 atoms, 36 k-points, spin-polarised): from 21 min (bands at 58 k-points) to 53 min (bands at 47 k-points) on 32 vCPUs, summing to 1.8 h.", "r²SCAN+rVV10 single point with band energies (40 atoms, 6 k-points, bands at 14 k-points, spin-polarised): 26 min on 16 vCPUs (Intel Xeon).", "r²SCAN+rVV10+SOC single point with band energies (40 atoms, 6 k-points, bands at 14 k-points): 29 min on 32 vCPUs (Intel Xeon).", "Together these used 204 vCPU-hours."]}}